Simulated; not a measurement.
{"formula": "Li2HgSnF8", "space_group": "Cmmm", "property": "relaxed structure and formation energy", "method": {"name": "r²SCAN", "program": "dft", "known_error": "On oxides and halides in our tests, it missed measured formation enthalpies by 0.07 eV per atom and volumes by 1% on average. Its competing phases and elements may have used any of our builds. Put on one zero, their energies agreed within 0.13 meV per atom in nine of ten, but about one magnetic run in fifty ended in another state."}, "notes": ["A learned potential took the relaxation's first steps, and DFT finished it. No distortion of lower symmetry was looked for, except any that an order of spins or orbitals brings, so the crystal may be unstable against one.", "The values with spin–orbit coupling rest on a further run, with no atom moved. All the others leave it out.", "The hull is built from a list of measured and predicted phases of these elements, in the same method. Most of those were relaxed by a learned potential and then loosely by DFT, which in a few left the potential's cell as it was.", "A label such as F1 counts that element's sites, in the structure's order.", "Our list of phases has no other structure of this formula, so none was compared.", "The gap of a halide in r²SCAN is typically 25 to 35% too narrow, by our tests."], "structure": {"cell": {"a": 6.549, "b": 6.645, "c": 7.042}, "sites": [["Li", "4k", 0, 0, 0.2414], ["Hg", "2b", 0.5, 0, 0], ["Sn", "2c", 0.5, 0, 0.5], ["F", "4i", 0, 0.1887, 0], ["F", "4j", 0, 0.2066, 0.5], ["F", "8o", 0.2915, 0, 0.2945]], "relaxed_in": "r²SCAN", "before_relaxation": {"source": "a calculated one from the Alexandria database", "space_group": "Cmmm", "cell": {"a": 6.741, "b": 6.769, "c": 7.125}, "sites": [["Li", "4k", 0, 0, 0.2411], ["Hg", "2b", 0.5, 0, 0], ["Sn", "2c", 0.5, 0, 0.5], ["F", "4i", 0, 0.188, 0], ["F", "4j", 0, 0.2074, 0.5], ["F", "8o", 0.2933, 0, 0.2942]]}}, "values": {"formation_energy_eV_per_atom": -2.591, "energy_above_hull_meV_per_atom": 55, "cohesive_energy_eV_per_atom": 3.75, "band_gap_eV": 3.5, "gap_is_direct": false, "least_direct_gap_eV": 4.08, "density_g_per_cm3": 5.26, "volume_Å3_per_atom": 12.77, "magnetic_order": "none", "formation_energy_with_spin_orbit_eV_per_atom": -2.585, "band_gap_with_spin_orbit_eV": 3.4, "least_direct_gap_with_spin_orbit_eV": 3.91, "dimensions_of_bonding": 3, "is_polar": false, "nearest_neighbours_Å": {"Li–F": 1.95, "Sn–F": 1.95, "Hg–F": 2.07}, "neighbours": {"Li": "6 F (2 at 1.95, 2 at 2.11 and 2 at 2.28 Å) [LiF₆ octahedron, uneven bonds, angles 73 to 107°]", "Hg": "6 F (2 at 2.07 and 4 at 2.48 Å, the nearest two 180° apart)", "Sn": "6 F (2 at 1.95 and 4 at 1.99 Å) [SnF₆ octahedron, angles 87 to 93°]", "F1": "1 Hg at 2.07 Å and 2 Li at 2.11 Å", "F2": "1 Sn at 1.95 Å and 2 Li at 2.28 Å", "F3": "1 Li at 1.95 Å, 1 Sn at 1.99 Å and 1 Hg at 2.48 Å"}, "shortest_distances_of_other_pairs_Å": {"Li–Li": 3.4, "Hg–Sn": 3.52, "Li–Hg": 3.69, "Li–Sn": 3.75}, "lowest_mixture_of_other_formulas": [{"formula": "Li2SnF6", "space_group": "P-31m", "share_of_atoms": 0.75, "formation_energy_eV_per_atom": -2.991, "structure_is_from": "the Materials Project"}, {"formula": "HgF2", "space_group": "Fm-3m", "share_of_atoms": 0.25, "formation_energy_eV_per_atom": -1.614, "structure_is_from": "the Materials Project"}], "energy_above_that_mixture_meV_per_atom": 55}, "notes_on_the_results": {"notes": ["Through its 6 F, Li shares edges with 2 Li, and corners with 4 Hg and 4 Sn. Through its 6 F, Hg shares edges with 2 Sn, and corners with 8 Li. Through its 6 F, Sn shares edges with 2 Hg, and corners with 8 Li.", "The formation energy is relative to bcc Li, solid Hg, grey Sn and F₂ molecules.", "No moments survive from a start with parallel spins.", "The band gap is indirect, from the zone-boundary point k = (0.5, 0.5, 0.5) to Γ. The least direct gap lies at Γ. Here k is in the reciprocal axes of the conventional cell."]}, "run_times": {"relaxation_and_ground_state": ["The learned potential PET-MAD, first guess at the structure, which DFT may not use (12 atoms): 21 s on 4 vCPUs (Intel Xeon).", "r²SCAN single point, 3 runs (12 atoms): from 5 s (36 k-points) to 14 s (256 k-points) on 4 vCPUs (Intel Xeon), summing to 27 s.", "r²SCAN relaxation (12 atoms, 72 k-points, 7 steps): 11 s on 4 vCPUs (Intel Xeon).", "r²SCAN single point with band energies, 3 runs (12 atoms, 72 k-points): from 5 s (bands at 10 k-points) to 14 s (bands at 101 k-points) on 4 vCPUs (Intel Xeon), summing to 28 s.", "r²SCAN+SOC single point with band energies (12 atoms, 36 k-points, bands at 13 k-points): 5 s on 16 vCPUs (Intel Xeon).", "Together these used 7.1 vCPU-minutes."]}}